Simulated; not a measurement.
{"material": "amorphous Al₀.₆Be₀.₄O₁.₃ on 4H-SiC", "family": "amorphous insulators on GaN and silicon carbide", "design": {"channel": "4H-SiC", "host": "Al", "guest": "Be", "share": 0.4, "nitrogen": 0}, "what": "one periodic stack of amorphous Al₀.₆Be₀.₄O₁.₃ and 4H-SiC(0001), with two interfaces", "formula": "Al32Be21C120H24O81Si120", "method": "Quenched from the melt with the learned potential PET-MAD, and partly relaxed in r²SCAN with the channel's inner planes held. The barriers use this stack's line-up, HSE06 edges for the channel, and dielectric-dependent PBE0 edges for the vibrating glass. The channel is two mirrored halves, whose backs are capped with hydrogen and face each other across a gap.", "check_against_measurements": {"summary": "Barriers for holes were compared with 18 photoemission values from three groups, mostly of simple oxides on GaN. A change of insulator within one group's values was 0.63 eV off, against 1.03 eV for predicting no change, but among the metal oxides alone it was hardly better than predicting no change. Barriers for electrons failed the same check (1.6 eV off, no better than no change), and oxynitrides, the interface's own dipole and the other properties are unchecked.", "properties": {"barrier for holes": {"bar": "missed, with an error in a change of 0.63 eV, where 0.5 was allowed and predicting no change gives 1.03", "least_change_taken_as_resolved": "0.65 eV"}}, "failed": {"barrier for electrons": "an error in a change of 1.63 eV, against a bar of 0.50 and 1.60 for predicting no change"}}, "known_limit": "Against 12 measured cases on GaN and SiC, ten of this method's conduction edges were within about 0.8 eV, as often high as low. MgO's was about 3 eV too low, and that of an oxide of Al and Ti 1.5 eV too high. So a change in the barrier for electrons between insulators was no better than predicting none.", "caveats": ["By our own rule, a cell is partly crystallised if its cations' strongest Bragg peak is over half a perfect crystal's. Glassy ones have 0.15 to 0.4 of it, and some lie between.", "The hybrid's gaps of these glasses can miss those of real films by about 2 eV either way. Silica's is 9.9 eV against a measured 8.9 (Afanas'ev and Stesmans, 2000), and MgO's barriers on GaN are 2.3 eV for holes and 0.1 for electrons, against a measured 1.2 and 2.8 (Supardan and colleagues, 2019)."], "against_photoemission": "This very pair wasn't compared. In the check's Al₂O₃ on 4H-SiC, the insulator's conduction edge over the channel's valence edge is 0.82 eV below one group's measured value, and the barrier for holes is 0.71 eV above one group's measured value. This design may miss by another amount.", "quench_ps": 13.8, "partly_crystallised": false, "strongest_bragg_peak_of_the_cations": 0.166, "barriers_ev": {"electrons": 0.996, "holes": 3.512}, "r2scan_gap_at_one_k_point_ev": 2.88, "largest_force_left_ev_angstrom": 0.126, "structure_from_learned_potential": {"lattice_angstrom": [[9.228, 5.328, 0.0], [-9.228, 5.328, 0.0], [0.0, 0.0, 44.486]], "sites_fractional": [["Si", 0.0005, 0.4994, 0.6182], ["Si", 0.1696, 0.8349, 0.6157], ["Si", 0.0037, 0.0041, 0.6154], ["Si", 0.1685, 0.3328, 0.6159], ["Si", 0.334, 0.6591, 0.6175], ["Si", 0.3378, 0.171, 0.6172], ["Si", 0.4983, 0.4963, 0.6152], ["Si", 0.6651, 0.8301, 0.6173], ["Si", 0.4955, 0.9944, 0.615], ["Si", 0.6657, 0.3335, 0.6153], ["Si", 0.8331, 0.6712, 0.6152], ["Si", 0.8264, 0.1625, 0.6172], ["C", 0.1685, 0.6662, 0.6034], ["C", 0.3333, 0.0018, 0.6022], ["C", 0.1699, 0.1679, 0.6019], ["C", 0.3326, 0.4963, 0.601], ["C", 0.499, 0.8293, 0.6023], ["C", 0.4996, 0.3325, 0.6008], ["C", 0.6646, 0.6649, 0.6019], ["C", 0.8328, 0.9989, 0.6029], ["C", 0.6637, 0.164, 0.6019], ["C", 0.8356, 0.5027, 0.6028], ["C", 0.0029, 0.8356, 0.6019], ["C", 0.9977, 0.3302, 0.6037], ["Si", 0.167, 0.6664, 0.5602], ["Si", 0.3333, 0.0007, 0.5595], ["Si", 0.1677, 0.1673, 0.5594], ["Si", 0.3331, 0.4993, 0.5592], ["Si", 0.4998, 0.8321, 0.5598], ["Si", 0.4994, 0.333, 0.5591], ["Si", 0.6659, 0.6662, 0.5594], ["Si", 0.8329, 0.9999, 0.5599], ["Si", 0.6662, 0.166, 0.5595], ["Si", 0.834, 0.5007, 0.5599], ["Si", 0.0006, 0.8337, 0.5593], ["Si", 0.9993, 0.3326, 0.5602], ["C", 0.1667, 0.5, 0.5454], ["C", 0.3333, 0.8333, 0.5454], ["C", 0.1667, 1.0, 0.5454], ["C", 0.3333, 0.3333, 0.5454], ["C", 0.5, 0.6667, 0.5454], ["C", 0.5, 0.1667, 0.5454], ["C", 0.6667, 0.5, 0.5454], ["C", 0.8333, 0.8333, 0.5454], ["C", 0.6667, 1.0, 0.5454], ["C", 0.8333, 0.3333, 0.5454], ["C", 0.0, 0.6667, 0.5454], ["C", 0.0, 0.1667, 0.5454], ["Si", 0.1667, 0.5, 0.5028], ["Si", 0.3333, 0.8333, 0.5028], ["Si", 0.1667, 1.0, 0.5028], ["Si", 0.3333, 0.3333, 0.5028], ["Si", 0.5, 0.6667, 0.5028], ["Si", 0.5, 0.1667, 0.5028], ["Si", 0.6667, 0.5, 0.5028], ["Si", 0.8333, 0.8333, 0.5028], ["Si", 0.6667, 1.0, 0.5028], ["Si", 0.8333, 0.3333, 0.5028], ["Si", 0.0, 0.6667, 0.5028], ["Si", 0.0, 0.1667, 0.5028], ["C", 0.1667, 0.6667, 0.4886], ["C", 0.3333, 0.0, 0.4886], ["C", 0.1667, 0.1667, 0.4886], ["C", 0.3333, 0.5, 0.4886], ["C", 0.5, 0.8333, 0.4886], ["C", 0.5, 0.3333, 0.4886], ["C", 0.6667, 0.6667, 0.4886], ["C", 0.8333, 0.0, 0.4886], ["C", 0.6667, 0.1667, 0.4886], ["C", 0.8333, 0.5, 0.4886], ["C", 0.0, 0.8333, 0.4886], ["C", 0.0, 0.3333, 0.4886], ["Si", 0.1667, 0.6667, 0.4462], ["Si", 0.3333, 0.0, 0.4462], ["Si", 0.1667, 0.1667, 0.4462], ["Si", 0.3333, 0.5, 0.4462], ["Si", 0.5, 0.8333, 0.4462], ["Si", 0.5, 0.3333, 0.4462], ["Si", 0.6667, 0.6667, 0.4462], ["Si", 0.8333, 0.0, 0.4462], ["Si", 0.6667, 0.1667, 0.4462], ["Si", 0.8333, 0.5, 0.4462], ["Si", 0.0, 0.8333, 0.4462], ["Si", 0.0, 0.3333, 0.4462], ["C", 1.0, 0.5, 0.4322], ["C", 0.1667, 0.8333, 0.4322], ["C", 0.0, 0.0, 0.4322], ["C", 0.1667, 0.3333, 0.4322], ["C", 0.3333, 0.6667, 0.4322], ["C", 0.3333, 0.1667, 0.4322], ["C", 0.5, 0.5, 0.4322], ["C", 0.6667, 0.8333, 0.4322], ["C", 0.5, 1.0, 0.4322], ["C", 0.6667, 0.3333, 0.4322], ["C", 0.8333, 0.6667, 0.4322], ["C", 0.8333, 0.1667, 0.4322], ["Si", 1.0, 0.5, 0.3896], ["Si", 0.1667, 0.8333, 0.3896], ["Si", 0.0, 0.0, 0.3896], ["Si", 0.1667, 0.3333, 0.3896], ["Si", 0.3333, 0.6667, 0.3896], ["Si", 0.3333, 0.1667, 0.3896], ["Si", 0.5, 0.5, 0.3896], ["Si", 0.6667, 0.8333, 0.3896], ["Si", 0.5, 1.0, 0.3896], ["Si", 0.6667, 0.3333, 0.3896], ["Si", 0.8333, 0.6667, 0.3896], ["Si", 0.8333, 0.1667, 0.3896], ["C", 0.1667, 0.6667, 0.3755], ["C", 0.3333, 0.0, 0.3755], ["C", 0.1667, 0.1667, 0.3755], ["C", 0.3333, 0.5, 0.3755], ["C", 0.5, 0.8333, 0.3755], ["C", 0.5, 0.3333, 0.3755], ["C", 0.6667, 0.6667, 0.3755], ["C", 0.8333, 0.0, 0.3755], ["C", 0.6667, 0.1667, 0.3755], ["C", 0.8333, 0.5, 0.3755], ["C", 0.0, 0.8333, 0.3755], ["C", 0.0, 0.3333, 0.3755], ["H", 0.1667, 0.6667, 0.3514], ["H", 0.3333, 0.0, 0.3514], ["H", 0.1667, 0.1667, 0.3514], ["H", 0.3333, 0.5, 0.3514], ["H", 0.5, 0.8333, 0.3514], ["H", 0.5, 0.3333, 0.3514], ["H", 0.6667, 0.6667, 0.3514], ["H", 0.8333, 0.0, 0.3514], ["H", 0.6667, 0.1667, 0.3514], ["H", 0.8333, 0.5, 0.3514], ["H", 0.0, 0.8333, 0.3514], ["H", 0.0, 0.3333, 0.3514], ["Si", 0.005, 0.5036, 0.9979], ["Si", 0.1724, 0.8454, 0.0008], ["Si", 0.002, 0.0121, 0.0016], ["Si", 0.171, 0.3411, 0.001], ["Si", 0.3384, 0.6752, 0.9979], ["Si", 0.3344, 0.1732, 0.0029], ["Si", 0.5005, 0.5006, 0.9979], ["Si", 0.6719, 0.8454, 0.9975], ["Si", 0.5011, 0.0109, 0.9988], ["Si", 0.6722, 0.3379, 0.9984], ["Si", 0.8361, 0.6748, 1.0], ["Si", 0.8353, 0.1733, 0.9992], ["C", 0.1693, 0.673, 0.0121], ["C", 0.3357, 0.0065, 0.0155], ["C", 0.1688, 0.1748, 0.0155], ["C", 0.3382, 0.5085, 0.0137], ["C", 0.5026, 0.8413, 0.0121], ["C", 0.5056, 0.3387, 0.0139], ["C", 0.667, 0.6722, 0.0117], ["C", 0.8347, 0.0074, 0.0145], ["C", 0.6695, 0.1723, 0.0138], ["C", 0.8388, 0.5071, 0.0124], ["C", 0.0022, 0.8406, 0.0143], ["C", 0.0024, 0.3391, 0.0137], ["Si", 0.1669, 0.6672, 0.0559], ["Si", 0.334, 0.0008, 0.0572], ["Si", 0.1667, 0.1681, 0.0574], ["Si", 0.3347, 0.502, 0.0562], ["Si", 0.5006, 0.8346, 0.0555], ["Si", 0.5016, 0.3346, 0.0564], ["Si", 0.6662, 0.6676, 0.0556], ["Si", 0.833, 0.0012, 0.0566], ["Si", 0.6669, 0.1673, 0.0562], ["Si", 0.8345, 0.5011, 0.0559], ["Si", 0.0002, 0.8342, 0.0568], ["Si", 0.0001, 0.3342, 0.0564], ["C", 0.1667, 0.5, 0.0706], ["C", 0.3333, 0.8333, 0.0706], ["C", 0.1667, 1.0, 0.0706], ["C", 0.3333, 0.3333, 0.0706], ["C", 0.5, 0.6667, 0.0706], ["C", 0.5, 0.1667, 0.0706], ["C", 0.6667, 0.5, 0.0706], ["C", 0.8333, 0.8333, 0.0706], ["C", 0.6667, 1.0, 0.0706], ["C", 0.8333, 0.3333, 0.0706], ["C", 0.0, 0.6667, 0.0706], ["C", 0.0, 0.1667, 0.0706], ["Si", 0.1667, 0.5, 0.1132], ["Si", 0.3333, 0.8333, 0.1132], ["Si", 0.1667, 1.0, 0.1132], ["Si", 0.3333, 0.3333, 0.1132], ["Si", 0.5, 0.6667, 0.1132], ["Si", 0.5, 0.1667, 0.1132], ["Si", 0.6667, 0.5, 0.1132], ["Si", 0.8333, 0.8333, 0.1132], ["Si", 0.6667, 1.0, 0.1132], ["Si", 0.8333, 0.3333, 0.1132], ["Si", 0.0, 0.6667, 0.1132], ["Si", 0.0, 0.1667, 0.1132], ["C", 0.1667, 0.6667, 0.1274], ["C", 0.3333, 0.0, 0.1274], ["C", 0.1667, 0.1667, 0.1274], ["C", 0.3333, 0.5, 0.1274], ["C", 0.5, 0.8333, 0.1274], ["C", 0.5, 0.3333, 0.1274], ["C", 0.6667, 0.6667, 0.1274], ["C", 0.8333, 0.0, 0.1274], ["C", 0.6667, 0.1667, 0.1274], ["C", 0.8333, 0.5, 0.1274], ["C", 0.0, 0.8333, 0.1274], ["C", 0.0, 0.3333, 0.1274], ["Si", 0.1667, 0.6667, 0.1698], ["Si", 0.3333, 0.0, 0.1698], ["Si", 0.1667, 0.1667, 0.1698], ["Si", 0.3333, 0.5, 0.1698], ["Si", 0.5, 0.8333, 0.1698], ["Si", 0.5, 0.3333, 0.1698], ["Si", 0.6667, 0.6667, 0.1698], ["Si", 0.8333, 0.0, 0.1698], ["Si", 0.6667, 0.1667, 0.1698], ["Si", 0.8333, 0.5, 0.1698], ["Si", 0.0, 0.8333, 0.1698], ["Si", 0.0, 0.3333, 0.1698], ["C", 1.0, 0.5, 0.1838], ["C", 0.1667, 0.8333, 0.1838], ["C", 0.0, 0.0, 0.1838], ["C", 0.1667, 0.3333, 0.1838], ["C", 0.3333, 0.6667, 0.1838], ["C", 0.3333, 0.1667, 0.1838], ["C", 0.5, 0.5, 0.1838], ["C", 0.6667, 0.8333, 0.1838], ["C", 0.5, 1.0, 0.1838], ["C", 0.6667, 0.3333, 0.1838], ["C", 0.8333, 0.6667, 0.1838], ["C", 0.8333, 0.1667, 0.1838], ["Si", 1.0, 0.5, 0.2264], ["Si", 0.1667, 0.8333, 0.2264], ["Si", 0.0, 0.0, 0.2264], ["Si", 0.1667, 0.3333, 0.2264], ["Si", 0.3333, 0.6667, 0.2264], ["Si", 0.3333, 0.1667, 0.2264], ["Si", 0.5, 0.5, 0.2264], ["Si", 0.6667, 0.8333, 0.2264], ["Si", 0.5, 1.0, 0.2264], ["Si", 0.6667, 0.3333, 0.2264], ["Si", 0.8333, 0.6667, 0.2264], ["Si", 0.8333, 0.1667, 0.2264], ["C", 0.1667, 0.6667, 0.2406], ["C", 0.3333, 0.0, 0.2406], ["C", 0.1667, 0.1667, 0.2406], ["C", 0.3333, 0.5, 0.2406], ["C", 0.5, 0.8333, 0.2406], ["C", 0.5, 0.3333, 0.2406], ["C", 0.6667, 0.6667, 0.2406], ["C", 0.8333, 0.0, 0.2406], ["C", 0.6667, 0.1667, 0.2406], ["C", 0.8333, 0.5, 0.2406], ["C", 0.0, 0.8333, 0.2406], ["C", 0.0, 0.3333, 0.2406], ["H", 0.1667, 0.6667, 0.2646], ["H", 0.3333, 0.0, 0.2646], ["H", 0.1667, 0.1667, 0.2646], ["H", 0.3333, 0.5, 0.2646], ["H", 0.5, 0.8333, 0.2646], ["H", 0.5, 0.3333, 0.2646], ["H", 0.6667, 0.6667, 0.2646], ["H", 0.8333, 0.0, 0.2646], ["H", 0.6667, 0.1667, 0.2646], ["H", 0.8333, 0.5, 0.2646], ["H", 0.0, 0.8333, 0.2646], ["H", 0.0, 0.3333, 0.2646], ["O", 0.9683, 0.8941, 0.7034], ["Al", 0.3594, 0.0539, 0.9417], ["Al", 0.0811, 0.175, 0.6768], ["O", 0.466, 0.4316, 0.7463], ["O", 0.3264, 0.6701, 0.9606], ["O", 0.7167, 0.3762, 0.8511], ["O", 0.7075, 0.6785, 0.7036], ["O", 0.9671, 0.8327, 0.9138], ["O", 0.7885, 0.0228, 0.9112], ["O", 0.309, 0.8082, 0.8578], ["O", 0.5722, 0.2208, 0.7515], ["O", 0.323, 0.1731, 0.966], ["O", 0.2742, 0.5119, 0.8617], ["Be", 0.3454, 0.495, 0.6667], ["Be", 0.828, 0.2977, 0.7871], ["O", 0.6307, 0.9696, 0.7629], ["Be", 0.5045, 0.8159, 0.7686], ["O", 0.1989, 0.6243, 0.9108], ["O", 0.8171, 0.5193, 0.9141], ["Al", 0.6155, 0.5138, 0.7214], ["Be", 0.7833, 0.0251, 0.9466], ["O", 0.1747, 0.85, 0.6535], ["O", 0.8599, 0.6851, 0.8651], ["Al", 0.6912, 0.68, 0.865], ["O", 0.2838, 0.4211, 0.916], ["Al", 0.3435, 0.8425, 0.8201], ["Be", 0.6309, 0.0375, 0.6682], ["O", 0.3275, 0.7933, 0.7013], ["O", 0.1856, 0.3513, 0.9642], ["O", 0.8318, 0.3476, 0.7064], ["O", 0.0227, 0.0162, 0.6527], ["Al", 0.9627, 0.8773, 0.7866], ["O", 0.9763, 0.6697, 0.6967], ["Al", 0.8242, 0.0376, 0.7723], ["O", 0.641, 0.4401, 0.7971], ["O", 0.8249, 0.9288, 0.803], ["Al", 0.1064, 0.1408, 0.8515], ["Al", 0.3105, 0.6164, 0.7895], ["O", 0.0008, 0.4932, 0.6543], ["O", 0.8406, 0.7111, 0.6517], ["Al", 0.2958, 0.6282, 0.7154], ["O", 0.1816, 0.3313, 0.6535], ["O", 0.6641, 0.8257, 0.8578], ["O", 0.9018, 0.6917, 0.8026], ["Al", 0.878, 0.1763, 0.8869], ["O", 0.1509, 0.9469, 0.7968], ["Be", 0.1832, 0.8842, 0.7665], ["O", 0.3345, 0.6264, 0.653], ["Al", 0.3537, 0.1489, 0.8777], ["O", 0.4878, 0.4752, 0.9616], ["Be", 0.4127, 0.931, 0.8844], ["O", 0.4569, 0.7848, 0.8027], ["Al", 0.5132, 0.3321, 0.7708], ["O", 0.7673, 0.5641, 0.7465], ["O", 0.8571, 0.7018, 0.9622], ["Be", 0.7951, 0.9527, 0.839], ["O", 0.1767, 0.8768, 0.9636], ["Al", 0.7958, 0.6661, 0.9237], ["O", 0.4879, 0.4803, 0.6527], ["Al", 0.0027, 0.6054, 0.8147], ["O", 0.0245, 0.5655, 0.8544], ["O", 0.3153, 0.9248, 0.9126], ["Al", 0.02, 0.8731, 0.9509], ["O", 0.8924, 0.2292, 0.7646], ["Be", 0.524, 0.3489, 0.6648], ["Al", 0.8941, 0.7235, 0.7247], ["O", 0.3441, 0.2226, 0.788], ["O", 0.1749, 0.0144, 0.8662], ["O", 0.6909, 0.874, 0.9614], ["Al", 0.9961, 0.8706, 0.875], ["Be", 0.7993, 0.5438, 0.7816], ["O", 0.6512, 0.0958, 0.7], ["Al", 0.654, 0.1825, 0.8435], ["O", 0.6833, 0.1846, 0.8031], ["O", 0.0319, 0.8111, 0.7527], ["O", 0.1031, 0.5042, 0.719], ["O", 0.6507, 0.3354, 0.651], ["Al", 0.9774, 0.5098, 0.6922], ["O", 0.7939, 0.1425, 0.6541], ["Al", 0.0102, 0.8219, 0.6719], ["Be", 0.7183, 0.7322, 0.671], ["Be", 0.3228, 0.4012, 0.7305], ["O", 0.3751, 0.2057, 0.9152], ["O", 0.0035, 0.0141, 0.9647], ["O", 0.4893, 0.1001, 0.867], ["Be", 0.3017, 0.1278, 0.6875], ["O", 0.8339, 0.1738, 0.9622], ["Be", 0.3352, 0.7838, 0.9226], ["Al", 0.3783, 0.4553, 0.8414], ["O", 0.9615, 0.0096, 0.755], ["Al", 0.8602, 0.4825, 0.8775], ["O", 0.9336, 0.9768, 0.857], ["O", 0.6666, 0.8233, 0.654], ["Al", 0.539, 0.0688, 0.7758], ["O", 0.0936, 0.1879, 0.8146], ["O", 0.1885, 0.6779, 0.8031], ["O", 0.414, 0.0244, 0.8086], ["Al", 0.3421, 0.3278, 0.9417], ["O", 0.3446, 0.9329, 0.7561], ["O", 0.3141, 0.2792, 0.857], ["Be", 0.0447, 0.0218, 0.7248], ["O", 0.4833, 0.0259, 0.9629], ["O", 0.0104, 0.4846, 0.9597], ["O", 0.6675, 0.6954, 0.9048], ["Al", 0.0199, 0.3211, 0.7343], ["Al", 0.2044, 0.6276, 0.8714], ["O", 0.8977, 0.4609, 0.7905], ["O", 0.3562, 0.1934, 0.6545], ["Al", 0.6438, 0.8537, 0.8979], ["Al", 0.2055, 0.507, 0.9404], ["O", 0.9668, 0.2035, 0.7019], ["Be", 0.3362, 0.9027, 0.6743], ["O", 0.6945, 0.3445, 0.9621], ["O", 0.4787, 0.8411, 0.9026], ["O", 0.5667, 0.5243, 0.8458], ["Be", 0.2999, 0.0724, 0.8015], ["O", 0.3447, 0.4989, 0.7027], ["O", 0.3787, 0.6725, 0.7525], ["O", 0.3473, 0.024, 0.6982], ["O", 0.8709, 0.332, 0.9007], ["O", 0.4823, 0.9751, 0.6521], ["Al", 0.6381, 0.2467, 0.7126], ["Al", 0.2158, 0.2872, 0.7878], ["Be", 0.8224, 0.2014, 0.6902], ["Be", 0.2122, 0.3779, 0.8856], ["O", 0.1836, 0.3391, 0.7516], ["O", 0.5602, 0.3531, 0.7002], ["O", 0.0641, 0.2414, 0.8789], ["O", 0.7717, 0.1172, 0.8538], ["Be", 0.6467, 0.4475, 0.8311], ["Al", 0.8404, 0.3864, 0.9381], ["O", 0.1867, 0.1524, 0.7051], ["Be", 0.3439, 0.9187, 0.7218], ["O", 0.3223, 0.4684, 0.8039]]}, "structure_after_r2scan": {"lattice_angstrom": [[9.228, 5.328, 0.0], [-9.228, 5.328, 0.0], [0.0, 0.0, 44.486]], "sites_fractional": [["Si", 0.9986, 0.4958, 0.6182], ["Si", 0.1687, 0.8326, 0.6162], ["Si", 0.0021, 0.0014, 0.6156], ["Si", 0.1667, 0.3298, 0.616], ["Si", 0.333, 0.6566, 0.6176], ["Si", 0.3361, 0.1676, 0.617], ["Si", 0.4963, 0.4933, 0.6155], ["Si", 0.6646, 0.8305, 0.6172], ["Si", 0.4957, 0.9918, 0.6155], ["Si", 0.665, 0.3319, 0.6155], ["Si", 0.8311, 0.6687, 0.6152], ["Si", 0.8263, 0.1597, 0.6172], ["C", 0.1674, 0.6641, 0.6038], ["C", 0.3329, 0.999, 0.6027], ["C", 0.1686, 0.1654, 0.6019], ["C", 0.3313, 0.494, 0.6012], ["C", 0.4983, 0.8272, 0.6022], ["C", 0.4986, 0.3306, 0.6009], ["C", 0.6627, 0.6636, 0.6025], ["C", 0.8322, 0.9965, 0.6026], ["C", 0.6632, 0.1625, 0.6023], ["C", 0.8346, 0.501, 0.6029], ["C", 0.0017, 0.8331, 0.6022], ["C", 0.997, 0.3282, 0.6036], ["Si", 0.1669, 0.6661, 0.5603], ["Si", 0.3334, 0.0002, 0.5596], ["Si", 0.1676, 0.1669, 0.5595], ["Si", 0.3329, 0.4988, 0.5593], ["Si", 0.4998, 0.8317, 0.5597], ["Si", 0.4991, 0.3326, 0.5591], ["Si", 0.6654, 0.666, 0.5596], ["Si", 0.8328, 0.9994, 0.5598], ["Si", 0.666, 0.1657, 0.5597], ["Si", 0.8339, 0.5005, 0.5599], ["Si", 0.0007, 0.8333, 0.5594], ["Si", 0.9992, 0.3321, 0.5602], ["C", 0.1667, 0.5, 0.5454], ["C", 0.3333, 0.8333, 0.5454], ["C", 0.1667, 1.0, 0.5454], ["C", 0.3333, 0.3333, 0.5454], ["C", 0.5, 0.6667, 0.5454], ["C", 0.5, 0.1667, 0.5454], ["C", 0.6667, 0.5, 0.5454], ["C", 0.8333, 0.8333, 0.5454], ["C", 0.6667, 1.0, 0.5454], ["C", 0.8333, 0.3333, 0.5454], ["C", 0.0, 0.6667, 0.5454], ["C", 0.0, 0.1667, 0.5454], ["Si", 0.1667, 0.5, 0.5028], ["Si", 0.3333, 0.8333, 0.5028], ["Si", 0.1667, 1.0, 0.5028], ["Si", 0.3333, 0.3333, 0.5028], ["Si", 0.5, 0.6667, 0.5028], ["Si", 0.5, 0.1667, 0.5028], ["Si", 0.6667, 0.5, 0.5028], ["Si", 0.8333, 0.8333, 0.5028], ["Si", 0.6667, 1.0, 0.5028], ["Si", 0.8333, 0.3333, 0.5028], ["Si", 0.0, 0.6667, 0.5028], ["Si", 0.0, 0.1667, 0.5028], ["C", 0.1667, 0.6667, 0.4886], ["C", 0.3333, 0.0, 0.4886], ["C", 0.1667, 0.1667, 0.4886], ["C", 0.3333, 0.5, 0.4886], ["C", 0.5, 0.8333, 0.4886], ["C", 0.5, 0.3333, 0.4886], ["C", 0.6667, 0.6667, 0.4886], ["C", 0.8333, 0.0, 0.4886], ["C", 0.6667, 0.1667, 0.4886], ["C", 0.8333, 0.5, 0.4886], ["C", 0.0, 0.8333, 0.4886], ["C", 0.0, 0.3333, 0.4886], ["Si", 0.1667, 0.6667, 0.4462], ["Si", 0.3333, 0.0, 0.4462], ["Si", 0.1667, 0.1667, 0.4462], ["Si", 0.3333, 0.5, 0.4462], ["Si", 0.5, 0.8333, 0.4462], ["Si", 0.5, 0.3333, 0.4462], ["Si", 0.6667, 0.6667, 0.4462], ["Si", 0.8333, 0.0, 0.4462], ["Si", 0.6667, 0.1667, 0.4462], ["Si", 0.8333, 0.5, 0.4462], ["Si", 0.0, 0.8333, 0.4462], ["Si", 0.0, 0.3333, 0.4462], ["C", 1.0, 0.5, 0.4322], ["C", 0.1667, 0.8333, 0.4322], ["C", 0.0, 0.0, 0.4322], ["C", 0.1667, 0.3333, 0.4322], ["C", 0.3333, 0.6667, 0.4322], ["C", 0.3333, 0.1667, 0.4322], ["C", 0.5, 0.5, 0.4322], ["C", 0.6667, 0.8333, 0.4322], ["C", 0.5, 1.0, 0.4322], ["C", 0.6667, 0.3333, 0.4322], ["C", 0.8333, 0.6667, 0.4322], ["C", 0.8333, 0.1667, 0.4322], ["Si", 1.0, 0.5, 0.3896], ["Si", 0.1667, 0.8333, 0.3896], ["Si", 0.0, 0.0, 0.3896], ["Si", 0.1667, 0.3333, 0.3896], ["Si", 0.3333, 0.6667, 0.3896], ["Si", 0.3333, 0.1667, 0.3896], ["Si", 0.5, 0.5, 0.3896], ["Si", 0.6667, 0.8333, 0.3896], ["Si", 0.5, 1.0, 0.3896], ["Si", 0.6667, 0.3333, 0.3896], ["Si", 0.8333, 0.6667, 0.3896], ["Si", 0.8333, 0.1667, 0.3896], ["C", 0.1667, 0.6667, 0.3755], ["C", 0.3333, 0.0, 0.3755], ["C", 0.1667, 0.1667, 0.3755], ["C", 0.3333, 0.5, 0.3755], ["C", 0.5, 0.8333, 0.3755], ["C", 0.5, 0.3333, 0.3755], ["C", 0.6667, 0.6667, 0.3755], ["C", 0.8333, 0.0, 0.3755], ["C", 0.6667, 0.1667, 0.3755], ["C", 0.8333, 0.5, 0.3755], ["C", 0.0, 0.8333, 0.3755], ["C", 0.0, 0.3333, 0.3755], ["H", 0.1667, 0.6667, 0.3514], ["H", 0.3333, 0.0, 0.3514], ["H", 0.1667, 0.1667, 0.3514], ["H", 0.3333, 0.5, 0.3514], ["H", 0.5, 0.8333, 0.3514], ["H", 0.5, 0.3333, 0.3514], ["H", 0.6667, 0.6667, 0.3514], ["H", 0.8333, 0.0, 0.3514], ["H", 0.6667, 0.1667, 0.3514], ["H", 0.8333, 0.5, 0.3514], ["H", 0.0, 0.8333, 0.3514], ["H", 0.0, 0.3333, 0.3514], ["Si", 0.0023, 0.4987, 0.9981], ["Si", 0.1699, 0.8414, 0.001], ["Si", 0.9999, 0.0077, 0.0013], ["Si", 0.1684, 0.3363, 0.0014], ["Si", 0.3356, 0.6707, 0.9978], ["Si", 0.3325, 0.1688, 0.0029], ["Si", 0.4974, 0.4955, 0.9978], ["Si", 0.6688, 0.8407, 0.9978], ["Si", 0.4987, 0.0061, 0.9991], ["Si", 0.6696, 0.3337, 0.9987], ["Si", 0.8333, 0.6692, 0.0001], ["Si", 0.8323, 0.1694, 0.9992], ["C", 0.1672, 0.6695, 0.0119], ["C", 0.3336, 0.0027, 0.0156], ["C", 0.1668, 0.1704, 0.0155], ["C", 0.3359, 0.5048, 0.0136], ["C", 0.5, 0.837, 0.0122], ["C", 0.5033, 0.3348, 0.014], ["C", 0.6648, 0.668, 0.0116], ["C", 0.833, 0.0042, 0.0143], ["C", 0.6671, 0.1683, 0.0139], ["C", 0.8366, 0.5032, 0.0126], ["C", 0.9996, 0.8365, 0.0142], ["C", 0.9999, 0.3347, 0.0138], ["Si", 0.1665, 0.6667, 0.0558], ["Si", 0.3337, 0.0003, 0.0572], ["Si", 0.1663, 0.1673, 0.0573], ["Si", 0.3345, 0.5015, 0.0561], ["Si", 0.4999, 0.8337, 0.0556], ["Si", 0.5012, 0.3338, 0.0564], ["Si", 0.6656, 0.6666, 0.0555], ["Si", 0.8329, 0.0009, 0.0565], ["Si", 0.6665, 0.1665, 0.0562], ["Si", 0.8342, 0.5004, 0.0559], ["Si", 0.9998, 0.8337, 0.0567], ["Si", 0.9995, 0.3333, 0.0564], ["C", 0.1667, 0.5, 0.0706], ["C", 0.3333, 0.8333, 0.0706], ["C", 0.1667, 1.0, 0.0706], ["C", 0.3333, 0.3333, 0.0706], ["C", 0.5, 0.6667, 0.0706], ["C", 0.5, 0.1667, 0.0706], ["C", 0.6667, 0.5, 0.0706], ["C", 0.8333, 0.8333, 0.0706], ["C", 0.6667, 1.0, 0.0706], ["C", 0.8333, 0.3333, 0.0706], ["C", 0.0, 0.6667, 0.0706], ["C", 0.0, 0.1667, 0.0706], ["Si", 0.1667, 0.5, 0.1132], ["Si", 0.3333, 0.8333, 0.1132], ["Si", 0.1667, 1.0, 0.1132], ["Si", 0.3333, 0.3333, 0.1132], ["Si", 0.5, 0.6667, 0.1132], ["Si", 0.5, 0.1667, 0.1132], ["Si", 0.6667, 0.5, 0.1132], ["Si", 0.8333, 0.8333, 0.1132], ["Si", 0.6667, 1.0, 0.1132], ["Si", 0.8333, 0.3333, 0.1132], ["Si", 0.0, 0.6667, 0.1132], ["Si", 0.0, 0.1667, 0.1132], ["C", 0.1667, 0.6667, 0.1274], ["C", 0.3333, 0.0, 0.1274], ["C", 0.1667, 0.1667, 0.1274], ["C", 0.3333, 0.5, 0.1274], ["C", 0.5, 0.8333, 0.1274], ["C", 0.5, 0.3333, 0.1274], ["C", 0.6667, 0.6667, 0.1274], ["C", 0.8333, 0.0, 0.1274], ["C", 0.6667, 0.1667, 0.1274], ["C", 0.8333, 0.5, 0.1274], ["C", 0.0, 0.8333, 0.1274], ["C", 0.0, 0.3333, 0.1274], ["Si", 0.1667, 0.6667, 0.1698], ["Si", 0.3333, 0.0, 0.1698], ["Si", 0.1667, 0.1667, 0.1698], ["Si", 0.3333, 0.5, 0.1698], ["Si", 0.5, 0.8333, 0.1698], ["Si", 0.5, 0.3333, 0.1698], ["Si", 0.6667, 0.6667, 0.1698], ["Si", 0.8333, 0.0, 0.1698], ["Si", 0.6667, 0.1667, 0.1698], ["Si", 0.8333, 0.5, 0.1698], ["Si", 0.0, 0.8333, 0.1698], ["Si", 0.0, 0.3333, 0.1698], ["C", 1.0, 0.5, 0.1838], ["C", 0.1667, 0.8333, 0.1838], ["C", 0.0, 0.0, 0.1838], ["C", 0.1667, 0.3333, 0.1838], ["C", 0.3333, 0.6667, 0.1838], ["C", 0.3333, 0.1667, 0.1838], ["C", 0.5, 0.5, 0.1838], ["C", 0.6667, 0.8333, 0.1838], ["C", 0.5, 1.0, 0.1838], ["C", 0.6667, 0.3333, 0.1838], ["C", 0.8333, 0.6667, 0.1838], ["C", 0.8333, 0.1667, 0.1838], ["Si", 1.0, 0.5, 0.2264], ["Si", 0.1667, 0.8333, 0.2264], ["Si", 0.0, 0.0, 0.2264], ["Si", 0.1667, 0.3333, 0.2264], ["Si", 0.3333, 0.6667, 0.2264], ["Si", 0.3333, 0.1667, 0.2264], ["Si", 0.5, 0.5, 0.2264], ["Si", 0.6667, 0.8333, 0.2264], ["Si", 0.5, 1.0, 0.2264], ["Si", 0.6667, 0.3333, 0.2264], ["Si", 0.8333, 0.6667, 0.2264], ["Si", 0.8333, 0.1667, 0.2264], ["C", 0.1667, 0.6667, 0.2406], ["C", 0.3333, 0.0, 0.2406], ["C", 0.1667, 0.1667, 0.2406], ["C", 0.3333, 0.5, 0.2406], ["C", 0.5, 0.8333, 0.2406], ["C", 0.5, 0.3333, 0.2406], ["C", 0.6667, 0.6667, 0.2406], ["C", 0.8333, 0.0, 0.2406], ["C", 0.6667, 0.1667, 0.2406], ["C", 0.8333, 0.5, 0.2406], ["C", 0.0, 0.8333, 0.2406], ["C", 0.0, 0.3333, 0.2406], ["H", 0.1667, 0.6667, 0.2646], ["H", 0.3333, 0.0, 0.2646], ["H", 0.1667, 0.1667, 0.2646], ["H", 0.3333, 0.5, 0.2646], ["H", 0.5, 0.8333, 0.2646], ["H", 0.5, 0.3333, 0.2646], ["H", 0.6667, 0.6667, 0.2646], ["H", 0.8333, 0.0, 0.2646], ["H", 0.6667, 0.1667, 0.2646], ["H", 0.8333, 0.5, 0.2646], ["H", 0.0, 0.8333, 0.2646], ["H", 0.0, 0.3333, 0.2646], ["O", 0.9617, 0.8765, 0.7035], ["Al", 0.351, 0.037, 0.942], ["Al", 0.081, 0.1682, 0.6765], ["O", 0.4591, 0.4159, 0.746], ["O", 0.322, 0.6613, 0.9602], ["O", 0.7095, 0.3543, 0.8513], ["O", 0.6966, 0.6622, 0.7034], ["O", 0.9629, 0.817, 0.9138], ["O", 0.7818, 0.005, 0.9115], ["O", 0.3019, 0.786, 0.8583], ["O", 0.5606, 0.1956, 0.7505], ["O", 0.3206, 0.1643, 0.9661], ["O", 0.2653, 0.4885, 0.8619], ["Be", 0.3406, 0.4892, 0.6667], ["Be", 0.8162, 0.2766, 0.7867], ["O", 0.6186, 0.946, 0.7636], ["Be", 0.4932, 0.7917, 0.7691], ["O", 0.1928, 0.6052, 0.9107], ["O", 0.8159, 0.4993, 0.9147], ["Al", 0.6076, 0.4938, 0.7206], ["Be", 0.7752, 0.0168, 0.9465], ["O", 0.1734, 0.8471, 0.6544], ["O", 0.8535, 0.6654, 0.8657], ["Al", 0.6838, 0.6573, 0.8655], ["O", 0.277, 0.4029, 0.9162], ["Al", 0.3347, 0.8195, 0.8204], ["Be", 0.6339, 0.9847, 0.6678], ["O", 0.313, 0.7823, 0.7016], ["O", 0.1808, 0.3422, 0.9646], ["O", 0.806, 0.3183, 0.704], ["O", 0.0186, 0.0126, 0.6526], ["Al", 0.9513, 0.8546, 0.787], ["O", 0.9611, 0.6479, 0.6964], ["Al", 0.8142, 0.0162, 0.772], ["O", 0.6292, 0.4146, 0.7968], ["O", 0.8145, 0.906, 0.8027], ["Al", 0.1006, 0.1193, 0.8512], ["Al", 0.2969, 0.5919, 0.7897], ["O", 0.9963, 0.4859, 0.6543], ["O", 0.8345, 0.7086, 0.6518], ["Al", 0.2769, 0.6134, 0.7154], ["O", 0.1804, 0.3269, 0.6537], ["O", 0.6579, 0.8042, 0.8587], ["O", 0.8898, 0.6681, 0.803], ["Al", 0.8718, 0.1548, 0.8865], ["O", 0.1395, 0.9243, 0.7972], ["Be", 0.1689, 0.8613, 0.7668], ["O", 0.3347, 0.624, 0.6531], ["Al", 0.3465, 0.1266, 0.8777], ["O", 0.4819, 0.4658, 0.9616], ["Be", 0.4063, 0.9089, 0.885], ["O", 0.4451, 0.7587, 0.8029], ["Al", 0.504, 0.3102, 0.7696], ["O", 0.7567, 0.5457, 0.7464], ["O", 0.8544, 0.6928, 0.9623], ["Be", 0.7872, 0.9284, 0.839], ["O", 0.1731, 0.8724, 0.9636], ["Al", 0.7956, 0.6469, 0.9237], ["O", 0.4842, 0.4758, 0.6531], ["Al", 0.9907, 0.582, 0.8152], ["O", 0.0154, 0.5405, 0.8548], ["O", 0.3119, 0.9063, 0.9133], ["Al", 0.0137, 0.8646, 0.9507], ["O", 0.8822, 0.2084, 0.7645], ["Be", 0.5193, 0.3421, 0.6644], ["Al", 0.8834, 0.7052, 0.7247], ["O", 0.3345, 0.1994, 0.7868], ["O", 0.1679, 0.9926, 0.8664], ["O", 0.6849, 0.8683, 0.9618], ["Al", 0.9894, 0.8499, 0.8749], ["Be", 0.7887, 0.5218, 0.7815], ["O", 0.6481, 0.0592, 0.6992], ["Al", 0.6465, 0.1607, 0.8436], ["O", 0.6734, 0.1636, 0.8031], ["O", 0.0178, 0.7885, 0.7531], ["O", 0.0839, 0.4839, 0.7191], ["O", 0.6506, 0.3367, 0.6511], ["Al", 0.9542, 0.4832, 0.6918], ["O", 0.7963, 0.1307, 0.6537], ["Al", 0.0037, 0.8034, 0.6724], ["Be", 0.7138, 0.7299, 0.6717], ["Be", 0.3182, 0.3961, 0.7313], ["O", 0.3663, 0.1859, 0.9151], ["O", 0.9991, 0.0065, 0.9645], ["O", 0.4825, 0.0777, 0.8672], ["Be", 0.3092, 0.1257, 0.6881], ["O", 0.8276, 0.1702, 0.9615], ["Be", 0.331, 0.7649, 0.9237], ["Al", 0.3705, 0.4326, 0.8414], ["O", 0.9522, 0.9909, 0.7546], ["Al", 0.8528, 0.4556, 0.8784], ["O", 0.9274, 0.9558, 0.8567], ["O", 0.6641, 0.833, 0.6553], ["Al", 0.5302, 0.0487, 0.776], ["O", 0.0854, 0.1665, 0.8144], ["O", 0.1773, 0.6546, 0.8039], ["O", 0.4039, 0.0003, 0.8084], ["Al", 0.3398, 0.3151, 0.9418], ["O", 0.3289, 0.9145, 0.756], ["O", 0.3084, 0.2557, 0.8562], ["Be", 0.0354, 0.0078, 0.724], ["O", 0.4803, 0.0176, 0.9632], ["O", 0.0066, 0.4747, 0.9602], ["O", 0.6633, 0.6744, 0.9057], ["Al", 0.0114, 0.3018, 0.7347], ["Al", 0.1964, 0.6055, 0.8715], ["O", 0.8875, 0.4396, 0.7904], ["O", 0.355, 0.1872, 0.6545], ["Al", 0.6386, 0.8322, 0.8989], ["Al", 0.201, 0.4932, 0.9408], ["O", 0.9628, 0.1889, 0.702], ["Be", 0.3429, 0.8972, 0.6743], ["O", 0.6918, 0.3372, 0.9626], ["O", 0.4735, 0.8203, 0.9032], ["O", 0.5593, 0.5025, 0.846], ["Be", 0.2904, 0.0495, 0.8009], ["O", 0.3326, 0.4884, 0.703], ["O", 0.3619, 0.6524, 0.7526], ["O", 0.3771, 0.0346, 0.699], ["O", 0.8651, 0.3091, 0.9013], ["O", 0.4833, 0.9612, 0.6523], ["Al", 0.605, 0.1999, 0.7093], ["Al", 0.2076, 0.265, 0.7876], ["Be", 0.8118, 0.1791, 0.6895], ["Be", 0.2027, 0.3576, 0.8862], ["O", 0.1763, 0.3239, 0.7519], ["O", 0.5434, 0.3302, 0.6998], ["O", 0.0579, 0.2186, 0.8791], ["O", 0.7648, 0.0965, 0.8537], ["Be", 0.6385, 0.4251, 0.831], ["Al", 0.8357, 0.3606, 0.9396], ["O", 0.1818, 0.134, 0.7046], ["Be", 0.3399, 0.9101, 0.7221], ["O", 0.313, 0.4459, 0.804]]}, "definitions": "The barrier for holes is the channel's valence edge less the insulator's, and that for electrons is the insulator's conduction edge less the channel's. By our own rule, the glass's valence edge passes over one filled level for every 20 anions, which in oxides usually puts it 0.2 to 0.7 eV under the highest, and with nitrogen can put it further. Its conduction edge passes over up to as many empty levels that are spread over fewer than ten atoms.", "run_times": ["r²SCAN and HSE06 on the channel's crystal (8 atoms): 8 s on 16 vCPUs (Intel Xeon).", "melt, quench and vibrations of the glass with PET-MAD, 6 runs (131 atoms): 3,506 to 3,653 s each on 4 vCPUs (AMD EPYC).", "r²SCAN relaxation of the glass in the DFT code, 6 runs (131 atoms): 141 to 347 s each on 16 vCPUs (AMD EPYC, Intel Xeon).", "levels of the glass in the DFT code, once with HSE06 and twice with dielectric-dependent PBE0, 6 runs (131 atoms): 194 to 247 s each on 16 vCPUs (AMD EPYC, Intel Xeon).", "melt and quench of the insulator on the channel with PET-MAD, 10 runs (302 atoms): 880 to 2,530 s each on 16 vCPUs (AMD EPYC, Intel Xeon).", "r²SCAN relaxation of the stack in the DFT code, 10 runs (398 atoms): 113 to 286 s each on 16 vCPUs (AMD EPYC, Intel Xeon)."]}